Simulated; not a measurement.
{"formula": "MnPd3Sn", "space_group": "C2/c", "property": "Bader charges", "method": {"name": "r²SCAN, with Bader's analysis of the density", "program": "our DFT code", "known_error": "In our tests on over 100 crystals, our DFT code's and VASP's mean charges of an element differed by 0.01 e in the median, and by about 0.3 e at most, in perchlorates, where our DFT code's match a calculation with all the electrons."}, "notes": ["Sites are numbered by element in the order of the structure's list, and are given only where an element's atoms differ by 0.05 e or more.", "A Bader charge is not an oxidation state: in a salt it's usually smaller, and in an alloy it also counts how the atoms share the space.", "Our own script averages the atoms' charges, and gives any maximum of the density on a bond between two like atoms of a non-metal or metalloid to those atoms.", "Electrons between the atoms, as in an electride, count as an atom's unless the density has a maximum there.", "The values leave out spin–orbit coupling.", "The remaining notes are on the crystal's structure and ground state.", "r²SCAN can give a metal moments that are too large, or that the real one lacks, and can choose the wrong order."], "caution": "The crystal's structure or ground state is in some doubt; see the notes after the results.", "structure": {"cell": {"a": 4.618, "b": 15.067, "c": 4.628, "beta": 96.3}, "sites": [["Mn", "4e", 0, 0.1433, 0.25], ["Pd", "4e", 0, 0.5555, 0.25], ["Pd", "4e", 0, 0.75, 0.25], ["Pd", "4e", 0, 0.946, 0.25], ["Sn", "4e", 0, 0.3547, 0.25]], "relaxed_in": "r²SCAN", "starting_structure": "a calculated one from the Alexandria database"}, "values": {"mean_charges_e": {"Mn": 0.92, "Pd": -0.52, "Sn": 0.64}, "charges_of_unlike_sites_e": {"Pd1": -0.46, "Pd2": -0.62, "Pd3": -0.47}, "mean_basin_volumes_Å3": {"Mn": 11.4, "Pd": 17.4, "Sn": 16.4}}, "ground_state": {"method": "r²SCAN", "program": "our DFT code", "energy_above_hull_meV_per_atom": 31, "magnetic_order": "antiferromagnetic"}, "notes_on_the_results": {"notes": ["The remaining notes are on the crystal's structure and ground state.", "In its magnetic order, a distortion shifts atoms by up to 0.02 Å, which is averaged out in the structure that is given."]}, "run_times": {"this_property": ["Our DFT code, r²SCAN single point with Bader charges (20 atoms, 320 k-points, spin-polarised): 2.2 min on 16 vCPUs (AMD EPYC)."]}}